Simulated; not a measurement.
{"fragment": "AlHCl", "formula": "AlHCl", "face": "RuAl(100)", "about": "Part of a network of reactions for the thermal atomic layer deposition of RuAl on itself. The slab was cut from the crystal at rev-vdW-DF2's lattice (a = 2.993 Å), and is 8.8 Å thick, with its lowest 57% of atoms held and Al outermost. In rev-vdW-DF2 it had the lowest surface energy of 8 endings of 5 low-index faces that aren't polar, each in its smallest cell, at chemical potentials midway between those of the film's equilibria with its two neighbouring solids. In rev-vdW-DF2's tests of this slab with Cl, CO and an adatom, a finer k-mesh than the energies' moved an energy of adsorption by up to 0.02 eV (0.9%), a wider cell (where the site was the same) by 0.02 eV (0.9%), and more held layers by 0.02 eV (1.2%), where the percentages are of those energies' mean size.", "method": "Plane-wave PAW DFT. rev-vdW-DF2 made the structures and vibrations, from starts that learned potentials proposed, and r²SCAN+rVV10, optB88-vdW and RPBE are single points on those structures. optB88-vdW is close kin to rev-vdW-DF2, so their agreement shows little, and RPBE has no dispersion, so it binds large fragments too weakly. A star marks what is adsorbed. Each fragment is alone in its cell on a clean face, where a film that grows is crowded and rough. Energies are electronic, with no zero-point energy unless they say so. The slab is Al48Ru36, with its lowest 48 atoms held, in a cell of 1.07 nm² by 25 Å, with a dipole correction. Its k-mesh is 2×2 shifted for structures and 3×3 for energies, which are extrapolated from a Gaussian smearing of 0.2 eV. Each energy had a search for lower electronic states. rev-vdW-DF2's also tested for a magnet, and the other methods have spin only where it found one. Free molecules and solids were relaxed in rev-vdW-DF2 too, in cells and meshes of their own, and each method has one cutoff for them and the slab. Atoms count as bonded within 1.22 times the sum of their covalent radii plus 0.1 Å, and hollows of different stacking aren't told apart. Wavenumbers are with the slab held still, so by the reduced mass the stretch of a bond to one of its atoms is too low, by up to about half where that atom is much the lighter.", "search": "The learned potential PET-MAD relaxed 40 starts, which were made by docking it at random sites. It then tried 16 changes to the lowest. Another learned potential relaxed 96 more starts. DFT relaxed 5 of the proposed structures.", "known_errors": ["Against 9 binding energies of H, O and small molecules on Ru, Rh and Ir, derived from measurements, the mean absolute error was 0.33 eV (29% of the mean size) in rev-vdW-DF2, 0.49 (43%) in r²SCAN+rVV10, 0.33 (29%) in optB88-vdW and 0.29 (25%) in RPBE. In rev-vdW-DF2, all of them were too strong. RPBE's error is mostly that of NH₃ and two alkanes, which it binds too weakly or not at all. In rev-vdW-DF2, 7 differences between them of over 0.2 eV (0.61 on average) were 25% off, and 100% had the right sign. So rev-vdW-DF2 missed our pass mark (0.2 eV and 25%, with differences under 50% off and 85% right in sign). Trends between faces are barely tested. No measured case had a halogen, a precursor or a large ligand, or was on Mo or a compound.", "In all 26 whole reactions that were checked against tabulated enthalpies (of metal halides, carbonyls and RuO₄), all four methods put the way from the gaseous precursor to the film too far uphill, by a mean 1.6 to 1.9 eV a molecule (47% to 57% of the mean size). Their spread doesn't show this error, and how it's shared among the steps is unknown.", "A random 75 early fragments were searched again, about three times as hard and from another seed. In rev-vdW-DF2 that found a state over 0.1 eV lower (3% of a mean formation energy) in 6 of them, by at most 0.8 eV. The larger ones among them had had about 50 to 65 starts on PET-MAD, where later ones have 112."], "first_starts_that_became_something_else_on_PET-MAD": {"AlCl* + H*": 2}, "formation_energy_eV": {"reaction": "Al(solid) + HCl(g) → AlHCl*", "rev-vdW-DF2": -1.88, "r²SCAN+rVV10": -1.78, "optB88-vdW": -2.05, "RPBE": -1.45, "range": "0.60 eV, 34% of their mean size (0.27 eV without RPBE)", "signs": "agree"}, "in_rev-vdW-DF2": {"bonded": "Al to 4 Al and 1 Ru; Cl to 1 Al; H to 1 Al", "bonds_to_the_slab_Å": {"Al1–Al(s)": [2.59, 2.7, 3.1, 3.11], "Al1–Ru(s)": [3.12], "Cl2–Al(s)": [2.39], "H3–Al(s)": [1.75]}, "own_bonds_Å": {"Al1–Cl2": 2.38, "Al1–H3": 1.74}, "bader_charge_e": -1.06, "bader_charges_e": {"Al1": 0.71, "Cl2": -0.91, "H3": -0.86}, "work_function_eV": {"clean": 3.36, "with_it": 3.97}, "d_band_centre_of_the_bonded_atoms_when_clean_eV": -1.24, "largest_move_of_a_slab_atom_Å": 0.15, "poses_and_their_eV_above_it_on_the_structures_mesh": [["Al to 4 Al and 1 Ru; Cl to 1 Al; H to 1 Al", 0.0], ["Al to 2 Al; Cl to 1 Al; H to 1 Al", 0.27], ["Al to 4 Al and 1 Ru; H to 1 Al", 0.32]], "structure_Å": "Al1 0.00 0.00 1.94; Cl2 -2.17 -0.81 2.52; H3 -0.65 1.61 1.84; Ru(s) -0.32 -0.31 -1.14; Al(s) -2.41 -0.75 0.14; Al(s) 0.14 -2.42 0.00; Al(s) -0.77 1.83 0.11; Al(s) 1.84 0.05 0.12"}, "run_times": ["a search for a fragment's poses with the learned potential PET-MAD (87 atoms): 142 s on 16 vCPUs (AMD EPYC).", "relaxations with a learned potential, and not DFT (87 atoms): 6 s on one shared H100.", "rev-vdW-DF2 relaxation of a slab, 6 runs (84 to 87 atoms): 28 to 95 s each on 16 vCPUs (AMD EPYC).", "rev-vdW-DF2 single point on a slab, with a search for lower electronic states, 3 runs (84 to 87 atoms): 19 to 263 s each on 16 vCPUs (AMD EPYC).", "r²SCAN+rVV10 single point on a slab, with a search for lower electronic states, 2 runs (84 to 87 atoms): 89 to 114 s each on 16 vCPUs (AMD EPYC).", "optB88-vdW single point on a slab, with a search for lower electronic states, 2 runs (84 to 87 atoms): 42 to 43 s each on 16 vCPUs (AMD EPYC).", "RPBE single point on a slab, with a search for lower electronic states, 2 runs (84 to 87 atoms): 21 to 46 s each on 16 vCPUs (AMD EPYC).", "rev-vdW-DF2 force constants of an adsorbate by finite differences in the DFT code (87 atoms): 241 s on 16 vCPUs (AMD EPYC)."]}